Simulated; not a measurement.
{"formula": "PdAuSe4", "space_group": "C2/m", "property": "electric field gradients and quadrupole couplings", "method": {"name": "r²SCAN", "program": "dft", "known_error": "These runs use's own PAW data, which differ from the ground state's."}, "notes": ["The gradients are for atoms at rest. Vzz is the tensor's principal value of largest size. A coupling is the size of eQVzz/h, for the isotope's tabulated quadrupole moment Q (Stone, IAEA, INDC(NDS)-0833, 2021). A site's number counts its element's sites in the structure's order.", "Spin–orbit coupling is left out, which can move the gradients at and beside Au. In our tests it moved some heavy elements' by next to nothing, and Bi's in Bi₂Se₃ by over half."], "caution": "Some of these results are doubtful; see the notes after them.", "values": {"sites": {"Pd": {"Vzz_1e21_V_per_m2": null}, "Au": {"Vzz_1e21_V_per_m2": -18.3, "asymmetry": 0.05, "Vzz_axis": "towards a neighbouring Se", "isotope": "197Au", "quadrupole_coupling_size_MHz": 242, "highest_NQR_line_MHz": 121}, "Se1": {"Vzz_1e21_V_per_m2": -16.1, "asymmetry": 0.5}, "Se2": {"Vzz_1e21_V_per_m2": 3.77, "asymmetry": 0.56}}}, "structure": {"cell": {"a": 11.923, "b": 3.801, "c": 6.709, "beta": 124.31}, "sites": [["Pd", "2a", 0, 0, 0], ["Au", "2d", 0, 0.5, 0.5], ["Se", "4i", 0.1526, 0, 0.8489], ["Se", "4i", 0.3754, 0, 0.7019]], "relaxed_in": "r²SCAN", "starting_structure": "a calculated one from the Alexandria database"}, "ground_state": {"method": "r²SCAN", "program": "dft", "energy_above_hull_meV_per_atom": 70, "magnetic_order": "none"}, "notes_on_the_results": {"notes": ["In 10²¹ V/m², Vzz comes out as +1.44 (asymmetry 0.12) at Pd. That isn't given as a value, since it's what is left of large parts that cancel, on which our codes have disagreed.", "By Löwdin's projections in the DFT code, Au's d orbitals hold 9.49 electrons, and dxy + dx²−y² − (dxz + dyz)/2 − dz² is +0.14, with z along the axis of Vzz. These counts move charge from anions to cations, so they compare only between sites with like neighbours, and to about 0.03 electron. A positive imbalance makes Vzz more positive, but uneven p orbitals, which aren't counted, often outweigh it.", "The gradient at Au is less sure than the known error says. Those of linear gold(I) were 11 to 38% too small, and those of square-planar gold(III) up to 1.9 mm/s off, most of all where the measured one is near zero.", "At Se1 and Se2, a coarser mesh of k-points may change the gradient by up to a quarter, or by 0.04 × 10²¹ V/m² where it is small.", "The remaining notes are on the crystal's structure and ground state.", "Another structure of this formula, one built by analogy with a form of PdAuTe₄, in space group P2/m, lies 66 meV per atom below the crystal."]}, "run_times": {"this_property": ["r²SCAN single point with electric field gradients (6 atoms, 3,600 k-points): 33 s on 16 vCPUs (Intel Xeon).", "r²SCAN single point with electric field gradients on a coarser k-mesh as a check (6 atoms, 1,701 k-points): 48 s on 4 vCPUs (Intel Xeon).", "r²SCAN single point (6 atoms, 675 k-points): 56 s on 4 vCPUs (Intel Xeon).", "Together these used 16 vCPU-minutes."]}}